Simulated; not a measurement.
{"property": "how strain changes a hop's barrier", "host": "4H-SiC", "formula": "SiC", "defect": "an interstitial Al", "symbol": "Al_i", "method": "Plane-wave PAW DFT, in a supercell of 160 sites with one k-point away from Γ, Gaussian smearing of 0.01 eV and no symmetry, at 0 K and without vibrations, dispersion or spin–orbit coupling. The starts are the lowest form and the highest saddle of the lowest path for long-range travel that a search with elastic bands had found in r²SCAN, without strain and with an older build. r²SCAN relaxed the atoms to 0.005 eV/Å without strain, and to 0.01 at each strain of the series. The saddle, to twice those forces, came from a minimum-mode search that tested its curvature and order once but not its ends, and was mostly followed by relaxations across that mode and our own Newton steps along it. HSE06 and PBEsol each moved the atoms again, without strain. Each method has its own lattice and elastic constants, and its cutoff's middle is 450 eV in r²SCAN, 390 eV in HSE06 and 390 eV in PBEsol. Each relaxed cell was searched for lower electronic states. A strained one starts from the unstrained structure and magnetic order, so another form may come lower under strain. Dipoles come from the stress less the perfect supercell's, averaged over the defect's own symmetry. Charged formation energies have Kumagai and Oba's correction, with r²SCAN's static permittivity and its slope in the strain. Their dipoles take the band edge's own slope, in place of the program's estimated offset. A barrier is a plain difference of energies.", "known_error": "This kind missed its check against measurements. The main methods missed five measured migration volumes, all small, by 93% of their mean size on average. Only one was in a host with a gap, germanium, where r²SCAN has the right sign but over twice the size. No saddle's anisotropy was checked. A migration volume can depend on the supercell's size, mostly in oxides and Ge. In r²SCAN a larger supercell changed 13 of 77 migration volumes by over 10% and 0.5 Å³, with a median of 19% among those. Ten of them were among the 32 in oxides, and two among the five in Ge.", "definitions": "Strain and stress are positive in tension. The conventional cell's a lies along x and its b in the plane of x and y, and tensors are listed as xx, yy, zz, yz, xz and xy. The elastic dipole is minus the formation energy's slope in the strain, with the atoms' chemical potentials fixed. The relaxation volume is that energy's slope in the pressure, where 1 Å³ is 6.24 meV/GPa. It's the crystal's change of volume at a fixed number of sites. An atom's listed neighbours are only its nearest, and may leave out bonds that are over about a tenth longer. A charged defect's values depend on where its electrons go, and have the Fermi level tied to the valence band's top unless they name the conduction band. Where a strain splits either edge, dipoles and slopes take its mean. The barrier is the saddle's energy over the lowest form's, which needn't lie beside it, and leaves out the defect's formation. The migration dipole is the saddle's less the mean over the lowest form's orientations, and a positive migration volume means that pressure raises the barrier. Under biaxial strain the crystal is a film on the named plane with a free face, and under uniaxial stress a bar along the named direction with free sides, both by linear elasticity. Slopes are for the printed orientation under each equivalent plane or direction. The series takes at each sign the one that lowers the energy most, as if the defect could turn, and does so for the form and the saddle separately, so it gives the easiest copy of this hop, which needn't be enough for long-range travel. The barrier's slopes hold only while a strain splits the lowest form's orientations by less than kT.", "notes": ["This charge needn't be the stable one at a given Fermi level.", "Without strain, one such path runs only within one plane, or any equivalent one, and the search found none as low that spreads further."], "host_crystal": {"space_group": "P6_3mc", "a_b_c_Å": {"r²SCAN": [3.078, 3.078, 10.077], "HSE06": [3.073, 3.073, 10.056], "PBEsol": [3.078, 3.078, 10.075]}, "volume_per_atom_Å3": {"r²SCAN": 10.33, "HSE06": 10.28, "PBEsol": 10.33}, "bulk_modulus_GPa": {"r²SCAN": 227, "HSE06": 233, "PBEsol": 222}, "elastic_constants_in_r²SCAN_GPa": {"C11": 524, "C12": 108, "C13": 51, "C33": 573, "C44": 172, "C66": 208}, "band_gap_eV": {"r²SCAN": 2.61, "HSE06": 3.15, "PBEsol": 2.12}, "gap_under_pressure_meV_per_GPa": {"r²SCAN": 2.2, "HSE06": 2.4, "PBEsol": 1.1}}, "lowest_form": {"charge": 3, "net_spin_μB": 0, "structure_in_r²SCAN": {"point_group_within_0.1_Å": "3m", "in_words": "One Al lies between the sites, with 4 C at 1.89 Å and 6 Si at 2.38 Å.", "nearest_atoms_Å": ["Al 0.00 0.00 0.00", "C 1.54 0.89 0.63", "C 0.00 -1.78 0.63", "C 0.00 0.00 -1.89", "C -1.54 0.89 0.63", "Si 1.68 0.97 -1.38", "Si 0.00 -1.93 -1.38", "Si -1.68 -0.97 1.38", "Si 1.68 -0.97 1.38", "Si -1.68 0.97 -1.38", "Si 0.00 1.93 1.38"]}, "Bader_charges_and_volumes_in_r²SCAN": "Al +2.47 e and 3.0 Å³; the perfect host's C -2.89 e and 16.4 Å³; the perfect host's Si +2.89 e and 4.2 Å³", "elastic_dipole_eV": {"r²SCAN": [21.0, 21.0, 7.3, 0.0, 0.0, 0.0], "HSE06": [20.4, 20.4, 7.1, 0.0, 0.0, 0.0], "PBEsol": [21.1, 21.1, 6.9, 0.0, 0.0, 0.0]}, "relaxation_volume_Å3": {"r²SCAN": 11.6, "HSE06": 11.0, "PBEsol": 11.8}, "relaxation_volume_with_the_Fermi_level_at_the_conduction_band_Å3": {"r²SCAN": 12.6, "HSE06": 12.1, "PBEsol": 12.3}}, "saddle": {"charge": 3, "net_spin_μB": 0, "structure_in_r²SCAN": {"point_group_within_0.1_Å": "1", "in_words": "One Al lies between the sites, with 2 C at 1.80 to 1.88 Å, 1 C at 2.12 Å and 3 Si at 2.26 to 2.33 Å. One Si lies between the sites, with 4 C at 1.78 to 1.97 Å, 1 Al at 2.30 Å and 1 Si at 2.40 Å. A site of Si, which in the perfect crystal has 4 neighbours at a mean 1.89 Å, is empty, with 3 C at 1.88 to 2.02 Å and 1 C at 2.21 Å from its middle. The host's other largest moves are C by 0.32 Å and Si by 0.31 Å.", "nearest_atoms_Å": ["Si -0.47 0.04 -1.00", "Al 0.81 -0.04 0.91", "C -1.96 0.95 -0.64", "C -0.33 -0.03 2.31", "C -0.30 -1.75 -0.56", "C 1.24 0.93 -0.64", "C -0.35 0.01 -2.94", "C 2.65 -0.01 1.94", "Si 1.20 -1.01 2.91", "Si 2.95 -0.03 -0.01", "Si -2.05 1.00 -2.54"]}, "Bader_charges_and_volumes_in_r²SCAN": "Al +2.40 e and 3.8 Å³; Si +2.87 e and 4.1 Å³", "elastic_dipole_eV": {"r²SCAN": [18.7, 18.1, 18.3, -4.0, -1.3, -3.1], "HSE06": [18.1, 17.4, 18.1, -4.1, -1.4, -3.1], "PBEsol": [18.9, 18.2, 17.4, -3.8, -1.4, -2.9]}, "relaxation_volume_Å3": {"r²SCAN": 13.0, "HSE06": 12.3, "PBEsol": 13.1}, "relaxation_volume_with_the_Fermi_level_at_the_conduction_band_Å3": {"r²SCAN": 14.0, "HSE06": 13.5, "PBEsol": 13.7}}, "hop": {"largest_moves_between_its_ends": "Al by (-0.5, -1.5, -0.6) Å and Si by (0.0, 0.2, -1.0) Å", "barrier_eV": {"r²SCAN": 2.46, "HSE06": 2.48, "PBEsol": 2.25}, "migration_dipole_eV": {"r²SCAN": [-2.2, -2.8, 11.0, -4.0, -1.3, -3.1], "HSE06": [-2.2, -2.9, 11.1, -4.1, -1.4, -3.1], "PBEsol": [-2.1, -2.9, 10.5, -3.8, -1.4, -2.9]}, "migration_volume_Å3": {"r²SCAN": 1.4, "HSE06": 1.4, "PBEsol": 1.4}, "slopes_of_the_barrier": {"meV_per_%_of_biaxial_strain": {"(0 0 1)": {"r²SCAN": 70, "HSE06": 74, "PBEsol": 72}}, "meV_per_%_of_strain_under_uniaxial_stress": {"[1 0 0]": {"r²SCAN": 24, "HSE06": 25, "PBEsol": 23}, "[1 1 0]": {"r²SCAN": 63, "HSE06": 64, "PBEsol": 61}, "[0 1 0]": {"r²SCAN": -3, "HSE06": -1, "PBEsol": 0}}}, "classical_rates_with_an_assumed_prefactor_of_1e13_per_s": {"at_400_°C": {"log10_of_hops_per_s": {"r²SCAN": -5.4, "HSE06": -5.5, "PBEsol": -3.9}, "factor_at_1_GPa_of_pressure": {"r²SCAN": 0.86, "HSE06": 0.86, "PBEsol": 0.86}, "range_of_the_methods_in_decades": 1.7}, "at_1000_°C": {"log10_of_hops_per_s": {"r²SCAN": 3.3, "HSE06": 3.2, "PBEsol": 4.1}, "factor_at_1_GPa_of_pressure": {"r²SCAN": 0.92, "HSE06": 0.92, "PBEsol": 0.92}, "range_of_the_methods_in_decades": 0.9}}}, "agreement_of_the_methods": "Each of the defect's volumes and slopes has 3 methods. Of the 8 that aren't close to zero, they agree on every sign, and their range is a median 5% of the largest size.", "series_in_r²SCAN": {"hydrostatic_pressure": {"volume_change_%": [-1.5, 0.0, 1.5], "pressure_GPa": [3.51, 0.0, -3.3], "lowest_form": {"mean_distance_from_Al_to_its_4_nearest_C_Å": [1.879, 1.887, 1.896]}, "saddle": {"mean_distance_from_Al_to_its_2_nearest_C_Å": [1.834, 1.842, 1.85]}, "barrier_eV": [2.486, 2.456, 2.424]}, "biaxial_strain_on_(0 0 1)": {"strain_%": [-2.0, -1.0, 0.0, 1.0, 2.0], "stress_GPa": [-13.58, -6.51, 0.0, 5.98, 11.45], "volume_change_per_unit_strain": 1.82, "lowest_form": {"mean_distance_from_Al_to_its_4_nearest_C_Å": [1.868, 1.877, 1.887, 1.897, 1.907]}, "saddle": {"mean_distance_from_Al_to_its_2_nearest_C_Å": [1.832, 1.837, 1.842, 1.847, 1.852]}, "barrier_eV": [2.301, 2.382, 2.456, 2.521, 2.58]}, "uniaxial_stress_along_[1 0 0]_unless_another_is_named": {"strain_%": [-1.0, 0.0, 1.0], "stress_GPa": [-5.12, 0.0, 4.86], "volume_change_per_unit_strain": 0.73, "lowest_form": {"mean_distance_from_Al_to_its_4_nearest_C_Å": [1.883, 1.887, 1.891]}, "saddle": {"direction": ["[1 1 0]", null, "[0 1 0]"], "mean_distance_from_Al_to_its_2_nearest_C_Å": [1.838, 1.842, 1.843]}, "barrier_eV": [2.39, 2.456, 2.449]}}, "run_times": ["r²SCAN relaxation and search for lower states of the perfect supercell, in the DFT code (160 atoms): 68 s on 8 vCPUs (AMD EPYC).", "r²SCAN relaxation and search for lower states, in the DFT code (161 atoms): 86 s on 8 vCPUs (AMD EPYC).", "r²SCAN relaxations and searches for lower states under strain of the perfect supercell, in the DFT code, 5 runs (160 atoms): 83 to 167 s each on 8 vCPUs (AMD EPYC).", "r²SCAN relaxations and searches for lower states under strain, in the DFT code (161 atoms): 638 s on 8 vCPUs (AMD EPYC).", "r²SCAN saddle search and search for lower states, in the DFT code (161 atoms): 249 s on 8 vCPUs (AMD EPYC).", "r²SCAN saddle searches and searches for lower states under strain, in the DFT code (161 atoms): 407 s on 8 vCPUs (AMD EPYC).", "HSE06 relaxation and search for lower states of the perfect supercell, in the DFT code (160 atoms): 23 s on one H100.", "HSE06 relaxation and search for lower states, in the DFT code (161 atoms): 22 s on one H200.", "HSE06 saddle search and search for lower states, in the DFT code (161 atoms): 20 s on one H200.", "PBEsol relaxation and search for lower states of the perfect supercell, in the DFT code (160 atoms): 33 s on 8 vCPUs (AMD EPYC).", "PBEsol relaxation and search for lower states, in the DFT code (161 atoms): 49 s on 8 vCPUs (Intel Xeon).", "PBEsol saddle search and search for lower states, in the DFT code (161 atoms): 32 s on 8 vCPUs (AMD EPYC)."]}